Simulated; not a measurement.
{"formula": "Ba2BiSbO6", "space_group": "C2/m", "property": "electric field gradients and quadrupole couplings", "method": {"name": "r²SCAN", "program": "dft", "known_error": "In our tests on 74 crystals, 83 quadrupole couplings of various elements lay typically 10% from the measured ones, and within 25% four times in five, though small ones can be far off."}, "notes": ["The gradients are for atoms at rest. Vzz is the tensor's principal value of largest size. A coupling is the size of eQVzz/h, for the isotope's tabulated quadrupole moment Q (Stone, IAEA, INDC(NDS)-0833, 2021, and for Bi arXiv:2503.19488). A site's number counts its element's sites in the structure's order. The gradients are calculated with harder PAW data than usual, which can change the gradients at elements other than Bi by about a tenth.", "Spin–orbit coupling is left out, which can move the gradients at and beside Bi and Sb. In our tests it moved some heavy elements' by next to nothing, and Bi's in Bi₂Se₃ by over half.", "The remaining notes are on the crystal's structure and ground state.", "With spin–orbit coupling a gap in r²SCAN is usually too narrow, so it needn't be nearer the real one than the gap without."], "structure": {"cell": {"a": 10.466, "b": 6.041, "c": 6.094, "beta": 125.32}, "sites": [["Ba", "4i", 0.2489, 0, 0.7459], ["Bi", "2a", 0, 0, 0], ["Sb", "2d", 0, 0.5, 0.5], ["O", "4i", 0.2692, 0, 0.2142], ["O", "8j", 0.0293, 0.2667, 0.2998]], "relaxed_in": "r²SCAN", "starting_structure": "a measured one from the Crystallography Open Database"}, "values": {"sites": {"Ba": {"Vzz_1e21_V_per_m2": -3.91, "asymmetry": 0.67, "isotope": "137Ba", "quadrupole_coupling_size_MHz": 22.3, "highest_NQR_line_MHz": 11.9}, "Bi": {"Vzz_1e21_V_per_m2": -0.72, "asymmetry": 0.4, "Vzz_axis": "towards a neighbouring O", "isotope": "209Bi", "quadrupole_coupling_size_MHz": 7.32, "highest_NQR_line_MHz": 1.2}, "Sb": {"Vzz_1e21_V_per_m2": -0.27, "asymmetry": 0.55, "isotope": "121Sb", "quadrupole_coupling_size_MHz": 3.58, "highest_NQR_line_MHz": 1.02}, "O1": {"Vzz_1e21_V_per_m2": 9.26, "asymmetry": 0.05, "isotope": "17O", "quadrupole_coupling_size_MHz": 5.73, "highest_NQR_line_MHz": 1.72}, "O2": {"Vzz_1e21_V_per_m2": 9.23, "asymmetry": 0.0, "isotope": "17O", "quadrupole_coupling_size_MHz": 5.72, "highest_NQR_line_MHz": 1.71}}}, "ground_state": {"method": "r²SCAN", "program": "dft", "energy_above_hull_meV_per_atom": 0, "magnetic_order": "none"}, "notes_on_the_results": {"notes": ["By Löwdin's projections, Bi's p orbital along the axis of Vzz holds 0.52 electrons, and the two across it 0.52 each on average. These counts move charge from anions to cations, so they compare only between sites with like neighbours, and to about 0.03 electron. So small an imbalance says little about the gradient.", "The remaining notes are on the crystal's structure and ground state.", "Without spin–orbit coupling, a wide gap in r²SCAN of an oxide of Bi is typically within about 10% of the measured edge of absorption."]}, "run_times": {"this_property": ["r²SCAN single point with electric field gradients (10 atoms, 6×6×6 k-mesh, 800 eV cutoff): 17 s on 4 vCPUs (AMD EPYC).", "r²SCAN single point (10 atoms, 6×6×6 k-mesh): 14 s on 4 vCPUs (AMD EPYC).", "Together these used 2.1 vCPU-minutes."]}}